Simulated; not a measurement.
{"formula": "ScRu2GaC", "space_group": "Cmcm", "property": "electric field gradients and quadrupole couplings", "method": {"name": "r²SCAN", "program": "dft", "known_error": "In our tests on 74 crystals, 83 quadrupole couplings of various elements lay typically 10% from the measured ones, and within 25% four times in five, though small ones can be far off."}, "notes": ["The gradients are for atoms at rest. Vzz is the tensor's principal value of largest size. A coupling is the size of eQVzz/h, for the isotope's tabulated quadrupole moment Q (Stone, IAEA, INDC(NDS)-0833, 2021)."], "caution": "Some of these results are doubtful; see the notes after them.", "values": {"sites": {"Sc": {"Vzz_1e21_V_per_m2": -1.62, "asymmetry": 0.18, "isotope": "45Sc", "quadrupole_coupling_size_MHz": 8.64, "highest_NQR_line_MHz": 1.85}, "Ru": {"Vzz_1e21_V_per_m2": -6.22, "asymmetry": 0.53, "isotope": "101Ru", "quadrupole_coupling_size_MHz": 69.2, "highest_NQR_line_MHz": 19.8}, "Ga": {"Vzz_1e21_V_per_m2": 7.99, "asymmetry": 0.99, "isotope": "69Ga", "quadrupole_coupling_size_MHz": 33.1, "highest_NQR_line_MHz": 19.0}, "C": {"Vzz_1e21_V_per_m2": -3.24, "asymmetry": 0.24}}}, "structure": {"cell": {"a": 3.096, "b": 12.164, "c": 7.496}, "sites": [["Sc", "4c", 0, 0.475, 0.25], ["Ru", "8f", 0, 0.1478, 0.0436], ["Ga", "4c", 0, 0.757, 0.25], ["C", "4a", 0, 0, 0]], "relaxed_in": "r²SCAN", "starting_structure": "a calculated one from the Alexandria database"}, "ground_state": {"method": "r²SCAN", "program": "dft", "energy_above_hull_meV_per_atom": 42, "magnetic_order": "none"}, "notes_on_the_results": {"notes": ["By Löwdin's projections, Ga's p orbital along the axis of Vzz holds 0.69 electrons, and the two across it 0.88 each on average. These counts move charge from anions to cations, so they compare only between sites with like neighbours, and to about 0.03 electron. In our tests an imbalance of under 0.2 electron followed the gradient poorly.", "At Sc, Ru and C, a coarser mesh of k-points may change the gradient by up to a quarter, or by 0.04 × 10²¹ V/m² where it is small.", "Where the asymmetry is near 1, Vzz's sign and axis say little."]}, "run_times": {"this_property": ["r²SCAN single point with electric field gradients, 2 runs (10 atoms): 18 s (1,470 k-points) and 26 s (2,916 k-points) on 16 vCPUs (AMD EPYC).", "r²SCAN single point (10 atoms, 640 k-points): 42 s on 4 vCPUs (AMD EPYC).", "Together these used 15 vCPU-minutes."]}}